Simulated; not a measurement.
{"material": "amorphous SiO₂/largely crystalline HfO₂ with an oxide layer of 50% La and 50% Sc", "family": "dipole layers between amorphous silica and largely crystalline hafnia", "design": {"dopant": "La", "codopant": "Sc", "share": 50}, "added_cations_1e14_per_cm2": {"La": 3.63, "Sc": 3.63}, "method": "Learned potentials made this structure. NEP89 quenched the two films, and PET-MAD relaxed them, and then, with every mass set to 25 u, melted the middle of the stack at 5000 K, held it at 3200 K for 4.5 ps, cooled it to 1400 K in 9 ps and then to 100 K, and relaxed it. r²SCAN at 500 eV (PAW, Γ point, dipole correction) then relaxed it for up to 12 steps, towards 0.12 eV/Å. Atoms tagged 0 stayed where the potentials put them, and those tagged 2 moved as one body. The undoped stacks' and crystalline oxides' values were calculated beforehand in the DFT code, with the same PAW files. A threshold shift is the vacuum step of a blank, which is the same stack with a layer of HfO₂, less this stack's.", "check_against_measurements": "This method missed its check: for six elements, differences between mean shifts were 0.32 V off, where 0.25 was allowed and predicting no change gives 0.44. That supports a large change's direction, and not its size. The other quantities are unchecked. Measured with Sc alone, in other stacks: −0.05 V for a whole film of its oxide, with fixed charge taken out (Adachi et al., ECS Transactions 11(4), 157, 2007).", "limits": "There is no silicon channel, gate metal or fixed charge, and the layer was put at the interface by hand. The potentials have no explicit long-range electrostatics. PET-MAD's energies favour large dipoles more than r²SCAN's do, so it probably exaggerates differences between layers. The slab's free faces can set its gap. The melt's height is fixed by an assumed volume for each oxide, which the added thickness mostly repeats.", "note": "This is one small glass. Its step scatters from glass to glass by 0.6 to 1.2 V, depending on the layer, so only the mean of many is a prediction. A state's shares are as the DFT code divides it among the atoms, and another division would give other shares.", "zero_of_the_shifts": "The blank only adds HfO₂ to HfO₂, which should shift nothing, yet its vacuum step lies 0.26 ± 0.05 V from that of the stack with no layer, for an unknown cause. So the zero of these shifts is unsure by about that much, and those from the blank were mostly more negative than the measured ones.", "threshold_shift_of_all_cells_V": {"mean": -0.437, "standard_error": 0.065, "cells": 128, "mean_from_the_stack_with_no_layer": -0.172}, "r2SCAN": {"vacuum_step_hafnia_less_silica_eV": -0.977, "slab_gap_eV": 4.211, "highest_filled_state_shares": {"O": 0.95, "Si": 0.0, "Hf": 0.05, "La": 0.0, "Sc": 0.0}, "lowest_empty_state_shares": {"O": 0.26, "Si": 0.01, "Hf": 0.15, "La": 0.57, "Sc": 0.01}, "threshold_shift_V": -0.021, "largest_force_left_eV_per_angstrom": 0.183, "dopants": {"La": {"effective_coordination_number": 5.62, "oxygen_bond_angstrom": 2.428, "share_of_its_oxygens_on_Si": 0.55, "share_of_its_oxygens_on_Hf": 0.64}, "Sc": {"effective_coordination_number": 5.36, "oxygen_bond_angstrom": 2.086, "share_of_its_oxygens_on_Si": 0.43, "share_of_its_oxygens_on_Hf": 0.81}}, "Si_O_Si_bridges": 38, "oxygens_on_one_Si": 20, "O_O_bonds": 0}, "structure_from_the_learned_potentials": {"cell_angstrom": [10.5, 10.5, 29.0], "elements": "O O Si Si Si Si O Si O O O Si O O O O O O O O Si Si Si Si O O O O O O O Si O O O O O O Si O Si O O O Si Si Si Si O O Si Si Si O O O Si O O O O O O Si Si Si O O O O O O Hf O O O Hf O Hf O O Hf Hf O Hf O O O O Hf O Hf Hf O O O O O O O O O O O O O O O O Hf O O Hf Hf O Hf O O O O Hf Hf Hf O Hf Hf Hf Hf O O O O O O Hf O O O O Hf Hf O O Hf O La O O O La O O La La Sc O Sc O O Sc O O O Sc", "tags": "01000011111001110101001001000010001001101101101111101111101100010011000011211122222122212221112211222121211111121222211212121221121122211211212111111111111111111111", "positions_angstrom": [[1.488, 1.186, 6.906], [3.745, 1.482, 9.887], [5.208, 3.607, 6.25], [2.001, 6.512, 8.471], [0.108, 1.765, 7.601], [2.524, 10.424, 6.68], [7.988, 5.695, 11.395], [9.164, 3.284, 15.281], [6.128, 1.284, 11.779], [2.845, 3.287, 11.462], [4.335, 3.22, 17.928], [10.142, 4.735, 7.9], [2.964, 9.984, 8.199], [8.732, 7.794, 10.279], [4.872, 9.737, 10.232], [0.09, 3.62, 14.63], [0.076, 7.246, 5.107], [7.95, 2.698, 14.25], [6.92, 10.474, 6.119], [5.567, 9.331, 12.652], [5.449, 0.636, 6.453], [6.545, 5.991, 6.392], [3.739, 4.682, 11.418], [3.738, 6.014, 6.115], [5.057, 3.62, 7.867], [6.745, 3.962, 9.837], [7.717, 6.801, 5.636], [5.443, 2.107, 5.773], [2.614, 6.814, 5.282], [1.752, 9.341, 5.748], [2.0, 7.163, 9.937], [5.653, 4.68, 8.93], [9.348, 0.839, 7.091], [1.266, 7.563, 7.475], [7.511, 9.953, 10.874], [9.539, 5.99, 7.08], [3.376, 6.123, 7.7], [1.973, 8.224, 12.382], [8.177, 4.313, 10.487], [9.103, 8.836, 6.222], [4.589, 3.167, 16.297], [1.63, 0.767, 11.042], [10.342, 3.314, 7.12], [6.416, 9.711, 16.105], [9.403, 3.966, 19.302], [9.23, 7.217, 6.036], [2.978, 1.638, 11.318], [5.958, 10.256, 11.356], [4.441, 5.075, 10.003], [9.727, 1.161, 11.745], [0.122, 0.821, 10.496], [4.172, 0.146, 9.078], [1.557, 6.982, 11.501], [6.686, 6.852, 15.315], [9.222, 4.477, 9.26], [10.464, 6.645, 11.821], [8.864, 7.048, 11.706], [7.96, 9.428, 8.316], [0.162, 1.834, 9.208], [10.049, 9.934, 9.854], [6.523, 4.466, 5.824], [3.907, 4.44, 5.687], [3.986, 0.092, 5.933], [8.555, 9.314, 9.809], [1.427, 7.761, 5.858], [8.323, 10.082, 6.889], [8.062, 7.628, 13.001], [2.489, 5.666, 11.928], [5.176, 6.732, 5.925], [1.083, 5.178, 8.511], [6.45, 5.825, 8.042], [5.37, 0.556, 8.072], [4.22, 1.688, 19.738], [2.509, 2.858, 19.72], [7.622, 4.215, 22.071], [7.238, 5.906, 18.135], [6.663, 8.732, 14.223], [9.428, 5.452, 20.005], [7.623, 7.996, 23.45], [0.627, 6.749, 21.869], [4.122, 4.221, 22.081], [5.873, 5.332, 22.354], [4.121, 7.999, 23.456], [9.218, 0.292, 20.254], [5.873, 0.088, 22.363], [0.622, 4.22, 22.08], [9.372, 1.45, 23.843], [5.99, 0.32, 20.164], [2.371, 1.455, 23.85], [4.122, 2.751, 23.474], [5.873, 1.452, 23.84], [0.757, 7.055, 19.683], [6.001, 9.574, 18.209], [5.794, 5.639, 20.267], [2.373, 9.147, 23.887], [2.372, 3.9, 23.893], [7.936, 8.337, 17.874], [4.13, 5.74, 18.148], [9.369, 3.895, 23.892], [0.625, 9.474, 22.07], [4.115, 1.502, 21.887], [9.808, 7.193, 15.603], [2.371, 6.705, 23.834], [2.346, 5.606, 20.211], [7.621, 1.497, 21.885], [7.71, 0.027, 14.104], [8.272, 3.36, 11.762], [5.877, 2.848, 19.981], [9.467, 8.093, 19.994], [1.09, 7.268, 16.303], [5.91, 8.199, 19.735], [4.11, 6.75, 21.87], [7.604, 1.725, 19.824], [0.624, 7.997, 23.455], [5.874, 9.143, 23.882], [2.372, 0.093, 22.368], [7.622, 9.47, 22.064], [2.638, 6.105, 15.528], [8.433, 4.702, 15.713], [4.121, 9.474, 22.07], [7.406, 1.04, 15.848], [0.622, 2.75, 23.475], [4.515, 6.682, 16.138], [9.374, 6.7, 23.822], [9.401, 9.614, 18.637], [9.372, 5.331, 22.354], [2.372, 5.337, 22.359], [8.173, 6.556, 16.528], [4.684, 8.053, 14.675], [5.876, 3.897, 23.893], [4.757, 4.658, 12.668], [2.416, 0.437, 20.2], [5.871, 6.703, 23.821], [0.624, 1.502, 21.888], [7.622, 2.748, 23.471], [2.48, 8.126, 19.652], [9.094, 2.058, 16.33], [9.371, 9.14, 23.88], [4.466, 0.438, 18.148], [0.752, 1.804, 19.819], [9.374, 0.087, 22.363], [2.026, 8.932, 15.773], [7.621, 6.744, 21.866], [4.214, 7.046, 19.7], [5.818, 2.161, 15.994], [2.189, 4.073, 14.086], [7.972, 3.502, 18.634], [7.674, 0.488, 18.06], [1.095, 6.011, 17.934], [2.426, 9.854, 17.924], [0.403, 0.558, 18.296], [4.495, 8.183, 17.593], [6.87, 4.746, 13.558], [3.16, 9.523, 13.678], [7.617, 7.056, 19.784], [5.125, 4.672, 15.8], [5.968, 4.432, 18.708], [3.189, 2.808, 15.6], [0.441, 8.41, 17.966], [7.994, 1.482, 12.499], [3.46, 1.11, 12.741], [0.323, 3.576, 18.593], [9.415, 2.775, 20.426], [2.392, 4.488, 18.553]]}, "structure_after_r2SCAN": {"cell_angstrom": [10.5, 10.5, 29.0], "elements": "O O Si Si Si Si O Si O O O Si O O O O O O O O Si Si Si Si O O O O O O O Si O O O O O O Si O Si O O O Si Si Si Si O O Si Si Si O O O Si O O O O O O Si Si Si O O O O O O Hf O O O Hf O Hf O O Hf Hf O Hf O O O O Hf O Hf Hf O O O O O O O O O O O O O O O O Hf O O Hf Hf O Hf O O O O Hf Hf Hf O Hf Hf Hf Hf O O O O O O Hf O O O O Hf Hf O O Hf O La O O O La O O La La Sc O Sc O O Sc O O O Sc", "tags": "01000011111001110101001001000010001001101101101111101111101100010011000011211122222122212221112211222121211111121222211212121221121122211211212111111111111111111111", "positions_angstrom": [[1.488, 1.186, 6.906], [3.907, 1.497, 9.919], [5.208, 3.607, 6.25], [2.001, 6.512, 8.471], [0.108, 1.765, 7.601], [2.524, 10.424, 6.68], [8.185, 5.492, 11.416], [9.634, 2.902, 14.972], [6.162, 1.104, 11.833], [2.823, 3.264, 11.326], [5.277, 2.713, 17.793], [10.142, 4.735, 7.9], [2.964, 9.984, 8.199], [8.747, 7.648, 10.178], [4.901, 9.68, 10.191], [0.543, 3.241, 14.307], [0.076, 7.246, 5.107], [8.363, 2.321, 14.031], [6.92, 10.474, 6.119], [5.75, 9.079, 12.524], [5.449, 0.636, 6.453], [6.545, 5.991, 6.392], [3.798, 4.612, 11.375], [3.738, 6.014, 6.115], [5.057, 3.62, 7.867], [6.738, 3.95, 9.833], [7.717, 6.801, 5.636], [5.443, 2.107, 5.773], [2.614, 6.814, 5.282], [1.752, 9.341, 5.748], [2.126, 7.153, 9.924], [5.653, 4.68, 8.93], [9.348, 0.839, 7.091], [1.266, 7.563, 7.475], [7.632, 9.907, 10.82], [9.539, 5.99, 7.08], [3.376, 6.123, 7.7], [2.073, 8.17, 12.372], [8.215, 4.168, 10.421], [9.103, 8.836, 6.222], [5.197, 2.673, 16.161], [1.824, 0.59, 10.817], [10.342, 3.314, 7.12], [7.129, 9.218, 15.958], [10.262, 3.418, 19.048], [9.23, 7.217, 6.036], [3.005, 1.62, 11.265], [6.04, 10.113, 11.297], [4.466, 5.099, 9.982], [9.988, 0.941, 11.746], [0.268, 0.651, 10.416], [4.172, 0.146, 9.078], [1.712, 6.912, 11.483], [7.112, 6.421, 15.087], [9.219, 4.413, 9.201], [10.629, 6.533, 11.648], [9.043, 6.88, 11.58], [7.96, 9.428, 8.316], [0.168, 1.756, 9.208], [10.146, 9.782, 9.769], [6.523, 4.466, 5.824], [3.907, 4.44, 5.687], [3.986, 0.092, 5.933], [8.64, 9.194, 9.751], [1.427, 7.761, 5.858], [8.323, 10.082, 6.889], [8.384, 7.523, 12.891], [2.653, 5.643, 11.941], [5.176, 6.732, 5.925], [1.083, 5.178, 8.511], [6.45, 5.825, 8.042], [5.37, 0.556, 8.072], [5.061, 1.187, 19.508], [3.341, 2.314, 19.43], [8.49, 3.641, 21.818], [8.118, 5.371, 17.884], [6.962, 8.412, 14.055], [10.302, 4.89, 19.772], [8.49, 7.422, 23.197], [1.495, 6.175, 21.616], [4.99, 3.646, 21.828], [6.741, 4.757, 22.102], [4.988, 7.424, 23.203], [10.07, -0.256, 20.006], [6.74, -0.487, 22.11], [1.49, 3.645, 21.828], [10.24, 0.876, 23.59], [6.848, -0.237, 19.924], [3.239, 0.88, 23.597], [4.99, 2.176, 23.221], [6.74, 0.878, 23.588], [1.564, 6.495, 19.458], [6.792, 9.059, 18.06], [6.646, 5.094, 20.012], [3.24, 8.573, 23.634], [3.24, 3.325, 23.641], [8.682, 7.85, 17.651], [4.916, 5.222, 17.861], [10.236, 3.321, 23.639], [1.493, 8.899, 21.818], [4.982, 0.927, 21.634], [10.443, 6.663, 15.393], [3.238, 6.13, 23.581], [3.202, 5.038, 19.946], [8.488, 0.923, 21.632], [7.981, -0.282, 13.84], [8.33, 3.067, 11.553], [6.757, 2.302, 19.795], [10.267, 7.554, 19.759], [1.725, 6.772, 16.093], [6.72, 7.636, 19.529], [4.978, 6.175, 21.617], [8.46, 1.189, 19.588], [1.492, 7.423, 23.202], [6.742, 8.569, 23.629], [3.24, -0.481, 22.115], [8.49, 8.896, 21.811], [3.267, 5.646, 15.337], [8.89, 4.308, 15.409], [4.988, 8.9, 21.818], [7.966, 0.604, 15.628], [1.49, 2.176, 23.222], [5.111, 6.23, 15.94], [10.241, 6.126, 23.569], [10.202, 9.085, 18.394], [10.24, 4.756, 22.101], [3.24, 4.763, 22.106], [8.729, 6.17, 16.215], [5.078, 7.778, 14.598], [6.743, 3.322, 23.64], [4.847, 4.374, 12.577], [3.259, -0.096, 19.956], [6.738, 6.128, 23.568], [1.492, 0.928, 21.635], [8.49, 2.174, 23.218], [3.285, 7.57, 19.463], [9.649, 1.656, 16.004], [10.239, 8.566, 23.627], [5.267, -0.065, 17.939], [1.597, 1.253, 19.565], [10.242, -0.487, 22.111], [2.578, 8.495, 15.584], [8.488, 6.169, 21.614], [5.013, 6.478, 19.46], [6.26, 1.574, 15.645], [2.733, 3.465, 14.022], [8.823, 2.963, 18.399], [8.458, -0.007, 17.824], [1.875, 5.476, 17.703], [3.243, 9.28, 17.762], [1.216, 0.016, 18.046], [5.237, 7.678, 17.442], [7.078, 4.266, 13.454], [3.471, 9.316, 13.585], [8.442, 6.526, 19.547], [5.68, 4.127, 15.504], [6.873, 3.879, 18.498], [3.632, 2.439, 15.847], [1.231, 7.863, 17.78], [8.167, 1.166, 12.309], [3.338, 1.226, 12.795], [1.161, 3.014, 18.32], [10.278, 2.235, 20.183], [3.181, 3.937, 18.247]]}, "run_times": ["melt and quench of 2 cells with the learned potential PET-MAD, 64 runs (164 atoms): 2,180 to 5,998 s each on 4 vCPUs (AMD EPYC, Intel Xeon).", "r²SCAN relaxation, 128 runs (164 atoms): 141 to 934 s each on 16 vCPUs (AMD EPYC, Intel Xeon).", "HSE06 single point, 4 runs (164 atoms): 595 to 769 s each on 16 vCPUs (AMD EPYC, Intel Xeon)."]}